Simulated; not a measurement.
{"formula": "CsMgPuTe3", "space_group": "Cmcm", "property": "orbital make-up of the electronic states", "method": {"name": "r²SCAN+rVV10, with Löwdin's projections of the states", "program": "our DFT code", "known_error": "In our tests on 61 crystals, our DFT code and VASP agreed within 0.05 eV on a centre and 1 point on a share nine times in ten, but another choice of orbitals often changes a share by 10 to 60% of itself, and typically moves a centre by 0.1 eV, or by 0.3 for an early metal's d and 0.7 for a metal's p."}, "notes": ["Our DFT code projects the states on free atoms' orbitals, made orthogonal by Löwdin's method, and our own script averages over energy, so counts and shares are approximate.", "A shell's centre is the mean energy of the middle 80% of its filled states, over all its element's atoms, and its marks are the means around their 10% and 90% points. Its count includes its share of the bonds, so a formally empty shell has one too.", "Energies are from the valence-band top, and states are counted down to −12 eV, or −17 for Cs 5p, Pu 6d, Te 5s and Te 5p. A shell may have gaps between its marks, so its centre is a mean and needn't be a level. Weight in a distant band can pull a mark far out, and the centre too.", "In reality the 5f states of Pu are much changed by spin–orbit coupling and by correlation, which are left out, so their figures are only a rough guide.", "The shares of the highest filled and the lowest empty state are means over any states that are degenerate with them. Those within 0.3 eV can differ, since a flatter band nearby can outweigh that state.", "The rest of the states lies in shells that aren't named, such as most elements' outer s, or in no orbital, as between the atoms. Most metals' empty p shells aren't projected on, so their neighbours' counts and shares take in part of that weight.", "The empty d shell of Cs isn't projected on, so the other atoms' shares take in part of that weight.", "The d shell of Pu is wide enough to take in part of the neighbours' states, so its weight in the filled states can be too high.", "These states are calculated without spin–orbit coupling, which would split Cs 5p and Te 5p.", "The remaining notes are on the crystal's structure and ground state.", "A partly filled 5f shell has several states in r²SCAN, and a calculation can end in one that is up to 0.1 eV per atom above the lowest, with another gap and another ranking of the magnetic orders.", "r²SCAN+rVV10 can choose the wrong magnetic order, or give one to a crystal that really has none."], "caution": "The crystal's structure or ground state is in some doubt; see the notes after the results.", "values": {"filled_shells": {"Cs 5p": {"electrons_per_atom": 6.0, "centre_eV": -8.77, "lower_mark_eV": -8.9, "upper_mark_eV": -8.7}, "Pu 6d": {"electrons_per_atom": 2.2, "centre_eV": null, "lower_mark_eV": null, "upper_mark_eV": -1.6}, "Pu 5f": {"electrons_per_atom": 5.4, "centre_eV": -0.81, "lower_mark_eV": -1.8, "upper_mark_eV": -0.3}, "Te 5s": {"electrons_per_atom": 1.7, "centre_eV": -10.59, "lower_mark_eV": -11.2, "upper_mark_eV": -9.1}, "Te 5p": {"electrons_per_atom": 4.8, "centre_eV": -2.07, "lower_mark_eV": -3.5, "upper_mark_eV": -1.1}}, "shares_within_0.3_eV_of_the_valence_band_top_percent": {"Pu 5f": 93, "Te 5p": 6, "the rest": 1}, "shares_within_0.3_eV_of_the_conduction_band_bottom_percent": {"Pu 5f": 90, "Te 5p": 6, "Pu 6d": 3, "the rest": 2}, "shares_of_the_highest_filled_state_percent": {"Te 5p": 55, "Pu 5f": 44, "the rest": 2}, "shares_of_the_lowest_empty_state_percent": {"Pu 5f": 96, "Te 5p": 1, "the rest": 3}, "other_spins_edge_below_the_valence_band_top_eV": 0.72, "other_spins_edge_above_the_conduction_band_bottom_eV": 1.49, "top_and_bottom_have_opposite_spins": false}, "structure": {"cell": {"a": 4.594, "b": 16.567, "c": 12.078}, "sites": [["Cs", "4c", 0, 0.256, 0.25], ["Mg", "4c", 0, 0.5394, 0.25], ["Pu", "4a", 0, 0, 0], ["Te", "4c", 0, 0.9396, 0.25], ["Te", "8f", 0, 0.375, 0.5541]], "relaxed_in": "r²SCAN+rVV10", "starting_structure": "a calculated one from the Open Quantum Materials Database"}, "ground_state": {"method": "r²SCAN+rVV10", "program": "our DFT code", "energy_above_hull_meV_per_atom": 0, "magnetic_order": "ferromagnetic"}, "notes_on_the_results": {"notes": ["Part of Pu 6d lies far down, among the s bands, which pull its lower mark down to −10.6 eV, and can pull its centre too, which comes out at −3.67 eV, so neither is given as a value.", "The highest energy at which Cs 5p holds most of the states is −8.64 eV, and the next band begins 4.20 eV above that.", "The remaining notes are on the crystal's structure and ground state.", "The ground state's moments on plutonium are the spins alone, without the orbital moments that spin–orbit coupling brings. The real moments on plutonium, and their order, may be quite different, or they may vanish.", "The gap depends on the magnetic order: on the k-points of the final runs in r²SCAN+rVV10, an order with opposed spins at +2.6 meV per Pu has a gap about 0.4 eV wider than the given order's.", "In r²SCAN+rVV10, a gap as narrow as this crystal's is often half the real one, or less."]}, "run_times": {"this_property": ["Our DFT code, r²SCAN+rVV10 single point with density of states (12 atoms, 147 k-points, 845-point k-mesh for the density of states, spin-polarised): 5.0 min on 16 vCPUs (Intel Xeon)."]}}